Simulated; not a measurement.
{"formula": "SrPtP", "space_group": "P2_13", "property": "electric field gradients and quadrupole couplings", "method": {"name": "r²SCAN", "program": "dft", "known_error": "In our tests on 74 crystals, 83 quadrupole couplings of various elements lay typically 10% from the measured ones, and within 25% four times in five, though small ones can be far off."}, "notes": ["The gradients are for atoms at rest. Vzz is the tensor's principal value of largest size. A coupling is the size of eQVzz/h, for the isotope's tabulated quadrupole moment Q (Stone, IAEA, INDC(NDS)-0833, 2021).", "Spin–orbit coupling is left out, which can move the gradients at and beside Pt. In our tests it moved some heavy elements' by next to nothing, and Bi's in Bi₂Se₃ by over half."], "caution": "Some of these results are doubtful; see the notes after them.", "values": {"sites": {"Sr": {"Vzz_1e21_V_per_m2": -0.16, "asymmetry": 0.0, "Vzz_axis": "along ⟨111⟩ (along its bonds to P and Pt)", "isotope": "87Sr", "quadrupole_coupling_size_MHz": 1.21, "highest_NQR_line_MHz": 0.202}, "Pt": {"Vzz_1e21_V_per_m2": null}, "P": {"Vzz_1e21_V_per_m2": -1.9, "asymmetry": 0.0}}}, "structure": {"cell": {"a": 6.398}, "sites": [["Sr", "4a", 0.1031, 0.1031, 0.1031], ["Pt", "4a", 0.4076, 0.4076, 0.4076], ["P", "4a", 0.8239, 0.8239, 0.8239]], "relaxed_in": "r²SCAN", "starting_structure": "a calculated one from the Open Quantum Materials Database"}, "ground_state": {"method": "r²SCAN", "program": "dft", "energy_above_hull_meV_per_atom": 0, "magnetic_order": "none"}, "notes_on_the_results": {"notes": ["In 10²¹ V/m², Vzz comes out as +35.0 (asymmetry 0.00) at Pt. That isn't given as a value, since it's what is left of large parts that cancel, on which our codes have disagreed.", "Among the atoms of Sr, Vzz lies along 4 different directions.", "At P, a coarser mesh of k-points may change the gradient by up to a quarter, or by 0.04 × 10²¹ V/m² where it is small."]}, "run_times": {"this_property": ["r²SCAN single point with electric field gradients, 2 runs (12 atoms): 24 s (432 k-points) and 31 s (686 k-points) on 4 vCPUs (AMD EPYC)."]}}